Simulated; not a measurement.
{"material": "amorphous Hf₀.₉Si₀.₁O₂ on Si", "family": "amorphous insulators on silicon, germanium and other cubic channels", "design": {"channel": "Si", "host": "Hf", "guest": "Si", "share": 0.1, "nitrogen": 0}, "what": "one periodic stack of amorphous Hf₀.₉Si₀.₁O₂ and Si(001), with two interfaces", "formula": "Hf34O92Si92", "method": "A stack is periodic, with two abrupt interfaces on Si(001), and has no native oxide, interlayer, hydrogen or fixed charge. The insulator has just enough extra anions to take the electrons of the faces' cut bonds. The insulator was melted and quenched between the faces by the learned potential PET-MAD, with every mass set to 25 u, under restraints that keep the channel whole, its back bonds free of anions, the anions apart and the film unpolarised. Then r²SCAN relaxed it for up to about eight steps at one k-point, with the channel's inner planes held, and lined up the two sides by the potentials at their atoms. The insulator's edges are medians over 6 cells of the glass alone, which PET-MAD quenched and r²SCAN relaxed. They are from PBE0 with 1/ε∞ of exact exchange, in one snapshot of PET-MAD's zero-point and 300 K vibrations. The channel's edges are HSE06's at r²SCAN's lattice, with the valence edge raised as spin–orbit coupling raises r²SCAN's. The code is our DFT code, but for the channel's lattice and spin–orbit shift and the glass's ε∞, which are VASP's.", "check_against_measurements": {"summary": "This method failed its check, against internal photoemission from one group on 12 channels and photoemission from seven groups on silicon. Between channels, a change in the insulator's conduction edge over the channel's valence edge was 0.68 eV off (root mean square), where 0.5 was allowed and predicting no change gives 0.70. A change of insulator was 0.69 eV off for electrons, against 0.64, and 0.87 for holes, against 0.92. Without silica, both were about twice as far off as predicting no change. Against internal photoemission, the conduction edges of insulators other than silica lay 0.5 eV too low on silicon, on average, and 0.5 eV too high on germanium. Barriers for holes were 0.7 eV too high on average, and Al₂O₃'s and HfO₂'s on silicon 0.9 to 2.3 eV too high. Nine of the alloy channels weren't compared, SiGe among them. The channel's gap, which the barrier for electrons subtracts, is unchecked, as are the density, the permittivity and the bonds.", "properties": {}}, "caveats": ["The potential feels no long-range field, and it sets where the ions near the interface end up, and so the interface's dipole. Melting eight pairs again in r²SCAN moved their mean barriers by up to 0.7 eV, and the standard errors leave that out.", "A stack has a gap if r²SCAN gives it over 0.3 eV at its one k-point. The others are averaged in, and the mean is unsound if they are the majority.", "By our own rule, a cell is partly crystallised if its cations' strongest Bragg peak is over half a perfect crystal's. Glassy ones have 0.15 to 0.4 of it, and some lie between.", "The hybrid's gaps of these glasses can miss those of real films by about 2 eV either way. Silica's is 9.9 eV against a measured 8.9 (Afanas'ev and Stesmans, 2000)."], "against_photoemission": "In this design's mean, the insulator's conduction edge over the channel's valence edge is within 0.1 eV of one group's measured value, and the barrier for holes is 0.54 eV above one group's measured value.", "this_stack": {"electron_barrier_ev": 1.885, "hole_barrier_ev": 3.477, "r2scan_gap_at_one_k_point_ev": 0.579}, "mean_of_all_stacks": {"electron_barrier_ev": 1.473, "hole_barrier_ev": 3.889, "percent_with_a_gap": 100.0}, "partly_crystallised": false, "strongest_bragg_peak_of_the_cations": 0.286, "mean_atom_of_the_channel_faces": {"bonds_to_insulator_anions": 1.938, "bonds_to_insulator_cations": 0.0, "bonds_along_the_face": 0.0, "share_with_under_four_bonds": 0.062}, "largest_force_left_ev_angstrom": 0.086, "quench_ps": 13.8, "structure_from_learned_potential": {"lattice_angstrom": [[10.88, 0.0, 0.0], [0.0, 10.88, 0.0], [0.0, 0.0, 30.82]], "sites_fractional": [["Si", 0.9658, 0.9826, 0.4446], ["Si", 0.2751, 0.2735, 0.4409], ["Si", 0.015, 0.5212, 0.445], ["Si", 0.2318, 0.7169, 0.4452], ["Si", 0.519, 0.0047, 0.4379], ["Si", 0.7242, 0.2103, 0.4434], ["Si", 0.476, 0.4829, 0.4429], ["Si", 0.7505, 0.7821, 0.4467], ["Si", 0.1222, 0.3768, 0.3993], ["Si", 0.3768, 0.1251, 0.3981], ["Si", 0.122, 0.8728, 0.4043], ["Si", 0.3689, 0.6183, 0.3961], ["Si", 0.6221, 0.3683, 0.4019], ["Si", 0.8695, 0.1196, 0.3963], ["Si", 0.6259, 0.8726, 0.3926], ["Si", 0.8655, 0.6291, 0.4038], ["Si", 0.9985, 0.2495, 0.3547], ["Si", 0.2464, 0.9967, 0.3562], ["Si", 0.997, 0.7496, 0.3566], ["Si", 0.2452, 0.4963, 0.3522], ["Si", 0.501, 0.2496, 0.3536], ["Si", 0.7494, 0.9992, 0.3506], ["Si", 0.4955, 0.7454, 0.3528], ["Si", 0.7484, 0.4981, 0.357], ["Si", 0.125, 0.125, 0.3089], ["Si", 0.375, 0.375, 0.3089], ["Si", 0.125, 0.625, 0.3089], ["Si", 0.375, 0.875, 0.3089], ["Si", 0.625, 0.125, 0.3089], ["Si", 0.875, 0.375, 0.3089], ["Si", 0.625, 0.625, 0.3089], ["Si", 0.875, 0.875, 0.3089], ["Si", 0.0, 0.0, 0.2648], ["Si", 0.25, 0.25, 0.2648], ["Si", 0.0, 0.5, 0.2648], ["Si", 0.25, 0.75, 0.2648], ["Si", 0.5, 0.0, 0.2648], ["Si", 0.75, 0.25, 0.2648], ["Si", 0.5, 0.5, 0.2648], ["Si", 0.75, 0.75, 0.2648], ["Si", 0.125, 0.375, 0.2206], ["Si", 0.375, 0.125, 0.2206], ["Si", 0.125, 0.875, 0.2206], ["Si", 0.375, 0.625, 0.2206], ["Si", 0.625, 0.375, 0.2206], ["Si", 0.875, 0.125, 0.2206], ["Si", 0.625, 0.875, 0.2206], ["Si", 0.875, 0.625, 0.2206], ["Si", 0.0, 0.25, 0.1765], ["Si", 0.25, 0.0, 0.1765], ["Si", 0.0, 0.75, 0.1765], ["Si", 0.25, 0.5, 0.1765], ["Si", 0.5, 0.25, 0.1765], ["Si", 0.75, 0.0, 0.1765], ["Si", 0.5, 0.75, 0.1765], ["Si", 0.75, 0.5, 0.1765], ["Si", 0.125, 0.125, 0.1324], ["Si", 0.375, 0.375, 0.1324], ["Si", 0.125, 0.625, 0.1324], ["Si", 0.375, 0.875, 0.1324], ["Si", 0.625, 0.125, 0.1324], ["Si", 0.875, 0.375, 0.1324], ["Si", 0.625, 0.625, 0.1324], ["Si", 0.875, 0.875, 0.1324], ["Si", 0.0056, 0.9978, 0.0877], ["Si", 0.2451, 0.2514, 0.0898], ["Si", 0.0005, 0.502, 0.0865], ["Si", 0.2504, 0.7493, 0.0868], ["Si", 0.5091, 0.9952, 0.0887], ["Si", 0.7526, 0.2427, 0.0894], ["Si", 0.5036, 0.4984, 0.0885], ["Si", 0.7538, 0.7467, 0.0856], ["Si", 0.1279, 0.3759, 0.0428], ["Si", 0.3759, 0.1231, 0.0517], ["Si", 0.131, 0.8779, 0.0412], ["Si", 0.3739, 0.6155, 0.043], ["Si", 0.6286, 0.3673, 0.0471], ["Si", 0.8795, 0.1221, 0.0443], ["Si", 0.645, 0.8853, 0.0393], ["Si", 0.8756, 0.6204, 0.0389], ["Si", 0.9784, 0.2698, 0.0019], ["Si", 0.2862, 0.9901, 0.0022], ["Si", 0.9961, 0.7625, 0.9975], ["Si", 0.2775, 0.4661, 0.996], ["Si", 0.4815, 0.2572, 0.0074], ["Si", 0.8011, 0.9846, 0.9904], ["Si", 0.4772, 0.781, 0.014], ["Si", 0.7614, 0.4655, 0.9989], ["O", 0.9582, 0.4648, 0.4899], ["O", 0.5965, 0.0515, 0.8874], ["O", 0.375, 0.377, 0.4574], ["Hf", 0.0049, 0.5114, 0.7034], ["O", 0.1647, 0.7832, 0.7529], ["O", 0.2088, 0.4844, 0.5952], ["O", 0.4126, 0.823, 0.8075], ["O", 0.0968, 0.6666, 0.6801], ["Hf", 0.0126, 0.7538, 0.7943], ["O", 0.2655, 0.2018, 0.8882], ["O", 0.9564, 0.5261, 0.9083], ["O", 0.9572, 0.3975, 0.824], ["Hf", 0.8244, 0.9692, 0.7691], ["O", 0.8914, 0.8664, 0.9859], ["Si", 0.3104, 0.5949, 0.6], ["O", 0.2187, 0.2081, 0.4831], ["O", 0.1008, 0.1574, 0.6584], ["O", 0.2291, 0.5103, 0.95], ["O", 0.3276, 0.0338, 0.6244], ["O", 0.1877, 0.4937, 0.7286], ["O", 0.4274, 0.4995, 0.7237], ["O", 0.8865, 0.7978, 0.7424], ["O", 0.3113, 0.7407, 0.4889], ["O", 0.3184, 0.537, 0.7998], ["O", 0.0058, 0.5806, 0.768], ["Hf", 0.7273, 0.6591, 0.7622], ["O", 0.8722, 0.3678, 0.9877], ["Hf", 0.1194, 0.6007, 0.9069], ["O", 0.7889, 0.2728, 0.7158], ["O", 0.65, 0.8482, 0.7716], ["O", 0.5245, 0.8417, 0.5593], ["Hf", 0.5553, 0.1957, 0.78], ["O", 0.8306, 0.5858, 0.6955], ["O", 0.7475, 0.9909, 0.8296], ["O", 0.5245, 0.1154, 0.5506], ["O", 0.691, 0.6449, 0.6184], ["O", 0.24, 0.2204, 0.5735], ["Hf", 0.265, 0.092, 0.6838], ["Hf", 0.0155, 0.8422, 0.6889], ["O", 0.7654, 0.974, 0.5684], ["Hf", 0.4595, 0.3765, 0.6713], ["O", 0.787, 0.2528, 0.4889], ["O", 0.7368, 0.4298, 0.5615], ["Hf", 0.48, 0.726, 0.512], ["O", 0.5452, 0.5987, 0.7904], ["O", 0.3883, 0.9539, 0.8839], ["O", 0.9236, 0.0051, 0.7051], ["Hf", 0.5983, 0.4995, 0.5942], ["O", 0.6702, 0.49, 0.9583], ["Hf", 0.7752, 0.1131, 0.883], ["O", 0.2781, 0.0736, 0.9582], ["O", 0.359, 0.5694, 0.6509], ["Hf", 0.1217, 0.1136, 0.9138], ["O", 0.1702, 0.9806, 0.5517], ["Hf", 0.2789, 0.6398, 0.7056], ["O", 0.6661, 0.7719, 0.4905], ["O", 0.647, 0.722, 0.7003], ["Si", 0.256, 0.8902, 0.8722], ["Hf", 0.8784, 0.5478, 0.8518], ["O", 0.1939, 0.2735, 0.8067], ["O", 0.7363, 0.2772, 0.9005], ["Hf", 0.4354, 0.1186, 0.9137], ["O", 0.6607, 0.9699, 0.6649], ["Hf", 0.5615, 0.8898, 0.7148], ["O", 0.5342, 0.2697, 0.7208], ["Hf", 0.8379, 0.3246, 0.7788], ["O", 0.0688, 0.7126, 0.9562], ["Hf", 0.1959, 0.9037, 0.6075], ["O", 0.4643, 0.0591, 0.8041], ["O", 0.6601, 0.0639, 0.7409], ["Hf", 0.563, 0.9245, 0.8382], ["Hf", 0.1443, 0.323, 0.617], ["O", 0.4821, 0.2765, 0.8847], ["Hf", 0.3037, 0.9089, 0.7642], ["O", 0.3867, 0.3635, 0.9882], ["O", 0.2733, 0.739, 0.8759], ["O", 0.9847, 0.938, 0.8014], ["O", 0.4558, 0.3713, 0.5991], ["O", 0.0014, 0.0612, 0.4871], ["Hf", 0.1184, 0.1383, 0.5289], ["O", 0.4585, 0.3557, 0.7983], ["O", 0.931, 0.145, 0.7708], ["Hf", 0.6659, 0.1618, 0.6832], ["O", 0.3855, 0.8771, 0.9899], ["O", 0.4835, 0.9246, 0.4807], ["Hf", 0.3318, 0.3569, 0.8542], ["O", 0.0086, 0.2696, 0.5629], ["O", 0.1877, 0.9155, 0.6778], ["O", 0.9951, 0.1271, 0.8654], ["O", 0.6294, 0.0967, 0.4602], ["O", 0.2129, 0.9534, 0.8246], ["Si", 0.4464, 0.4934, 0.7754], ["Hf", 0.8717, 0.3567, 0.5299], ["O", 0.1907, 0.0676, 0.7481], ["O", 0.2951, 0.2776, 0.6596], ["O", 0.036, 0.1983, 0.9608], ["O", 0.0116, 0.9144, 0.6245], ["O", 0.8462, 0.7936, 0.6556], ["Hf", 0.9555, 0.1968, 0.6967], ["O", 0.183, 0.4644, 0.861], ["Hf", 0.0893, 0.1031, 0.8045], ["O", 0.4358, 0.6032, 0.5686], ["Si", 0.7511, 0.6791, 0.664], ["O", 0.0066, 0.3482, 0.7415], ["O", 0.5233, 0.5602, 0.4844], ["O", 0.828, 0.7028, 0.8148], ["Hf", 0.4161, 0.188, 0.5929], ["O", 0.761, 0.4859, 0.7748], ["O", 0.4446, 0.5015, 0.878], ["O", 0.62, 0.4375, 0.6536], ["O", 0.2489, 0.7316, 0.5998], ["Hf", 0.6151, 0.4129, 0.9025], ["O", 0.0417, 0.6728, 0.8503], ["O", 0.7081, 0.2324, 0.8118], ["Hf", 0.1255, 0.4435, 0.793], ["O", 0.5668, 0.764, 0.8691], ["O", 0.399, 0.7779, 0.7217], ["Hf", 0.4339, 0.6667, 0.8466], ["O", 0.5256, 0.1725, 0.9672], ["O", 0.4122, 0.0096, 0.7178], ["Hf", 0.6142, 0.9708, 0.5315], ["O", 0.1218, 0.6203, 0.4587], ["O", 0.794, 0.0398, 0.942], ["O", 0.8603, 0.8813, 0.4589], ["O", 0.8269, 0.1479, 0.6463], ["O", 0.1473, 0.9351, 0.9042], ["O", 0.5226, 0.1913, 0.6461], ["O", 0.7066, 0.5154, 0.8645], ["Hf", 0.8251, 0.968, 0.6269], ["O", 0.0044, 0.3781, 0.6574]]}, "structure_after_r2scan": {"lattice_angstrom": [[10.88, 0.0, 0.0], [0.0, 10.88, 0.0], [0.0, 0.0, 30.82]], "sites_fractional": [["Si", 0.9667, 0.985, 0.4429], ["Si", 0.276, 0.2797, 0.4387], ["Si", 0.0149, 0.5247, 0.443], ["Si", 0.2305, 0.7197, 0.4431], ["Si", 0.5181, 0.0085, 0.4348], ["Si", 0.7246, 0.2126, 0.4417], ["Si", 0.4759, 0.4879, 0.4425], ["Si", 0.7517, 0.7862, 0.4445], ["Si", 0.1216, 0.38, 0.3984], ["Si", 0.3754, 0.1293, 0.397], ["Si", 0.1224, 0.8755, 0.4036], ["Si", 0.3692, 0.6211, 0.3954], ["Si", 0.6223, 0.3722, 0.4021], ["Si", 0.8703, 0.122, 0.3955], ["Si", 0.6262, 0.8749, 0.3912], ["Si", 0.8653, 0.6317, 0.403], ["Si", 0.9996, 0.2507, 0.3539], ["Si", 0.2469, 0.9979, 0.3554], ["Si", 0.9978, 0.7511, 0.356], ["Si", 0.2464, 0.4976, 0.3516], ["Si", 0.5026, 0.2517, 0.3532], ["Si", 0.7507, 0.0009, 0.3498], ["Si", 0.4961, 0.7462, 0.3521], ["Si", 0.7493, 0.4991, 0.3563], ["Si", 0.125, 0.125, 0.3089], ["Si", 0.375, 0.375, 0.3089], ["Si", 0.125, 0.625, 0.3089], ["Si", 0.375, 0.875, 0.3089], ["Si", 0.625, 0.125, 0.3089], ["Si", 0.875, 0.375, 0.3089], ["Si", 0.625, 0.625, 0.3089], ["Si", 0.875, 0.875, 0.3089], ["Si", 0.0, 0.0, 0.2648], ["Si", 0.25, 0.25, 0.2648], ["Si", 0.0, 0.5, 0.2648], ["Si", 0.25, 0.75, 0.2648], ["Si", 0.5, 0.0, 0.2648], ["Si", 0.75, 0.25, 0.2648], ["Si", 0.5, 0.5, 0.2648], ["Si", 0.75, 0.75, 0.2648], ["Si", 0.125, 0.375, 0.2206], ["Si", 0.375, 0.125, 0.2206], ["Si", 0.125, 0.875, 0.2206], ["Si", 0.375, 0.625, 0.2206], ["Si", 0.625, 0.375, 0.2206], ["Si", 0.875, 0.125, 0.2206], ["Si", 0.625, 0.875, 0.2206], ["Si", 0.875, 0.625, 0.2206], ["Si", 0.0, 0.25, 0.1765], ["Si", 0.25, 0.0, 0.1765], ["Si", 0.0, 0.75, 0.1765], ["Si", 0.25, 0.5, 0.1765], ["Si", 0.5, 0.25, 0.1765], ["Si", 0.75, 0.0, 0.1765], ["Si", 0.5, 0.75, 0.1765], ["Si", 0.75, 0.5, 0.1765], ["Si", 0.125, 0.125, 0.1324], ["Si", 0.375, 0.375, 0.1324], ["Si", 0.125, 0.625, 0.1324], ["Si", 0.375, 0.875, 0.1324], ["Si", 0.625, 0.125, 0.1324], ["Si", 0.875, 0.375, 0.1324], ["Si", 0.625, 0.625, 0.1324], ["Si", 0.875, 0.875, 0.1324], ["Si", 0.004, 0.9997, 0.0878], ["Si", 0.2446, 0.2521, 0.0896], ["Si", 0.9984, 0.5034, 0.0861], ["Si", 0.2486, 0.7523, 0.087], ["Si", 0.5068, 0.9977, 0.0882], ["Si", 0.7497, 0.245, 0.0889], ["Si", 0.5023, 0.4998, 0.0883], ["Si", 0.7542, 0.7468, 0.0852], ["Si", 0.1256, 0.3767, 0.0428], ["Si", 0.376, 0.1269, 0.0501], ["Si", 0.1294, 0.8809, 0.0411], ["Si", 0.371, 0.6172, 0.0431], ["Si", 0.6263, 0.3702, 0.0459], ["Si", 0.8778, 0.1241, 0.0442], ["Si", 0.6452, 0.8868, 0.0392], ["Si", 0.8755, 0.6224, 0.037], ["Si", 0.9769, 0.271, 0.0018], ["Si", 0.284, 0.9932, 0.0016], ["Si", 0.9979, 0.7662, 0.9963], ["Si", 0.2707, 0.4717, 0.9963], ["Si", 0.4772, 0.2646, 0.0057], ["Si", 0.8014, 0.9857, 0.9912], ["Si", 0.4726, 0.7868, 0.0157], ["Si", 0.7607, 0.4657, 0.9974], ["O", 0.9557, 0.467, 0.4876], ["O", 0.593, 0.0514, 0.8867], ["O", 0.3751, 0.3817, 0.4566], ["Hf", 0.0075, 0.5287, 0.6985], ["O", 0.1777, 0.7902, 0.7521], ["O", 0.2075, 0.4978, 0.5944], ["O", 0.4146, 0.8197, 0.8082], ["O", 0.099, 0.6867, 0.6768], ["Hf", 0.0227, 0.7668, 0.7899], ["O", 0.2573, 0.1936, 0.8836], ["O", 0.9438, 0.5759, 0.9045], ["O", 0.9316, 0.4196, 0.8218], ["Hf", 0.8252, 0.985, 0.7665], ["O", 0.8925, 0.8693, 0.9834], ["Si", 0.3087, 0.6093, 0.5995], ["O", 0.2183, 0.2139, 0.4807], ["O", 0.1029, 0.1727, 0.6576], ["O", 0.2185, 0.5188, 0.9509], ["O", 0.3297, 0.05, 0.623], ["O", 0.1725, 0.5256, 0.7332], ["O", 0.4067, 0.5052, 0.7245], ["O", 0.8991, 0.8192, 0.737], ["O", 0.3099, 0.7479, 0.4865], ["O", 0.297, 0.5206, 0.8047], ["O", 0.9653, 0.6069, 0.7579], ["Hf", 0.767, 0.6762, 0.7513], ["O", 0.8721, 0.3687, 0.9852], ["Hf", 0.1224, 0.6101, 0.9046], ["O", 0.785, 0.2858, 0.7117], ["O", 0.6641, 0.8527, 0.765], ["O", 0.5245, 0.8557, 0.5563], ["Hf", 0.5404, 0.1957, 0.7739], ["O", 0.836, 0.6033, 0.6857], ["O", 0.7425, 0.003, 0.8268], ["O", 0.5202, 0.1286, 0.5472], ["O", 0.6932, 0.6608, 0.61], ["O", 0.2394, 0.2324, 0.5707], ["Hf", 0.2665, 0.1046, 0.6827], ["Hf", 0.0148, 0.8632, 0.6826], ["O", 0.7645, 0.9954, 0.5634], ["Hf", 0.4568, 0.3946, 0.6692], ["O", 0.7864, 0.2538, 0.4877], ["O", 0.7332, 0.4355, 0.5587], ["Hf", 0.4795, 0.7377, 0.5092], ["O", 0.5174, 0.5872, 0.7946], ["O", 0.3859, 0.9526, 0.8823], ["O", 0.9241, 0.0247, 0.7019], ["Hf", 0.5949, 0.5122, 0.5897], ["O", 0.6705, 0.4845, 0.9557], ["Hf", 0.7756, 0.1107, 0.8833], ["O", 0.275, 0.0734, 0.9565], ["O", 0.3543, 0.5859, 0.6507], ["Hf", 0.1166, 0.1133, 0.9132], ["O", 0.1809, 0.9923, 0.5482], ["Hf", 0.276, 0.6605, 0.7064], ["O", 0.6653, 0.776, 0.4879], ["O", 0.6548, 0.7358, 0.6935], ["Si", 0.2527, 0.8906, 0.8709], ["Hf", 0.8576, 0.57, 0.8503], ["O", 0.1682, 0.2893, 0.8058], ["O", 0.7304, 0.2757, 0.8943], ["Hf", 0.4308, 0.1203, 0.9117], ["O", 0.663, 0.984, 0.6596], ["Hf", 0.5682, 0.8997, 0.7106], ["O", 0.532, 0.2823, 0.717], ["Hf", 0.8207, 0.3455, 0.7741], ["O", 0.0758, 0.723, 0.9551], ["Hf", 0.2012, 0.9196, 0.6043], ["O", 0.4576, 0.0487, 0.7997], ["O", 0.6587, 0.0723, 0.7366], ["Hf", 0.5616, 0.9252, 0.8381], ["Hf", 0.1439, 0.3332, 0.6138], ["O", 0.4729, 0.2745, 0.8804], ["Hf", 0.3182, 0.9246, 0.7656], ["O", 0.3803, 0.3699, 0.9868], ["O", 0.2661, 0.7389, 0.8751], ["O", 0.9823, 0.9476, 0.7992], ["O", 0.4528, 0.3864, 0.5959], ["O", 0.0026, 0.0647, 0.4854], ["Hf", 0.1181, 0.147, 0.5261], ["O", 0.4349, 0.3451, 0.7946], ["O", 0.9282, 0.1613, 0.77], ["Hf", 0.6661, 0.1735, 0.6789], ["O", 0.3841, 0.8803, 0.9892], ["O", 0.4806, 0.9294, 0.4778], ["Hf", 0.3165, 0.3601, 0.8537], ["O", 0.0073, 0.2766, 0.5609], ["O", 0.1884, 0.9316, 0.6749], ["O", 0.9878, 0.1269, 0.8652], ["O", 0.6292, 0.0983, 0.4584], ["O", 0.2097, 0.9508, 0.8232], ["Si", 0.4223, 0.4875, 0.7763], ["Hf", 0.8686, 0.3614, 0.528], ["O", 0.1958, 0.0773, 0.7487], ["O", 0.2971, 0.2906, 0.6567], ["O", 0.0343, 0.2003, 0.9602], ["O", 0.0148, 0.9379, 0.6194], ["O", 0.8484, 0.8115, 0.6483], ["Hf", 0.9543, 0.2181, 0.6935], ["O", 0.1663, 0.4527, 0.8687], ["Hf", 0.0843, 0.1153, 0.8032], ["O", 0.4333, 0.6176, 0.568], ["Si", 0.7529, 0.696, 0.6552], ["O", 0.9948, 0.3706, 0.7392], ["O", 0.5207, 0.5661, 0.4844], ["O", 0.8348, 0.7234, 0.8128], ["Hf", 0.4158, 0.2032, 0.5902], ["O", 0.7411, 0.5053, 0.7672], ["O", 0.4342, 0.5002, 0.8804], ["O", 0.6127, 0.4632, 0.6507], ["O", 0.2479, 0.7461, 0.5977], ["Hf", 0.6057, 0.4084, 0.901], ["O", 0.0655, 0.6385, 0.8336], ["O", 0.689, 0.2483, 0.8026], ["Hf", 0.1039, 0.4655, 0.796], ["O", 0.5726, 0.7661, 0.8689], ["O", 0.4049, 0.7955, 0.72], ["Hf", 0.4401, 0.6645, 0.8475], ["O", 0.5213, 0.1874, 0.9631], ["O", 0.418, 0.0275, 0.7156], ["Hf", 0.6105, 0.9854, 0.5275], ["O", 0.1218, 0.6226, 0.4575], ["O", 0.7894, 0.0443, 0.943], ["O", 0.8617, 0.8839, 0.4576], ["O", 0.8279, 0.1649, 0.6422], ["O", 0.1424, 0.9349, 0.9023], ["O", 0.5284, 0.2112, 0.6414], ["O", 0.6916, 0.5152, 0.8622], ["Hf", 0.8258, 0.9875, 0.6211], ["O", 0.0042, 0.389, 0.6545]]}, "definitions": "The barrier for holes is the channel's valence edge less the insulator's, and that for electrons is the insulator's conduction edge less the channel's. By our own rule, the glass's valence edge passes over one filled level for every 20 anions, which in oxides usually puts it 0.2 to 0.7 eV under the highest, and with nitrogen can put it further. Its conduction edge passes over up to as many empty levels that are spread over fewer than ten atoms.", "run_times": ["r²SCAN and HSE06 on the channel's crystal in our DFT code (8 atoms): 26 s on 16 vCPUs (Intel Xeon).", "melt, quench and vibrations of the glass with PET-MAD, 6 runs (99 atoms): 1,576 to 2,757 s each on 4 vCPUs (AMD EPYC).", "r²SCAN relaxation of the glass in our DFT code, 6 runs (99 atoms): 158 to 299 s each on 16 vCPUs (AMD EPYC, Intel Xeon).", "levels of the glass in our DFT code, once with HSE06 and twice with dielectric-dependent PBE0, 6 runs (99 atoms): 419 to 753 s each on 16 vCPUs (AMD EPYC, Intel Xeon).", "melt and quench of the insulator on the channel with PET-MAD, 10 runs (218 atoms): 436 to 1,356 s each on 16 vCPUs (AMD EPYC, Intel Xeon).", "r²SCAN relaxation of the stack in our DFT code, 10 runs (218 atoms): 200 to 692 s each on 16 vCPUs (AMD EPYC, Intel Xeon)."]}